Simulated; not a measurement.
{"formula": "Sr2NdTaO6", "space_group": "P2_1/c", "property": "point defect", "of": {"defect": "Fe on Ta's site"}, "method": {"name": "r²SCAN supercell at one k-point, searched from several starting structures in PBEsol, corrected for its size, and set against HSE06's band edges", "program": "VASP 6.6.1, with our DFT code for the band edges and the permittivity, and pydefect 0.10.1 for the correction", "known_error": "Twenty-nine levels of Ti to Cu, nearly all in tetrahedral semiconductors, were 0.2 eV from measured ones on average, but both in gaps of over 3.5 eV were 0.8 too high; formation energies were 0.5 eV off for Schottky and Frenkel pairs, nearly all in halides, and a like calculation of neutral oxygen vacancies was 0.8 eV off."}, "notes": ["Charges from +1 to −4 were calculated, in a supercell of 80 atoms whose images lie 11.7 Å apart. There, at one mean-value k-point, away from Γ, VASP relaxed 27 defect structures with PBEsol, and then, with r²SCAN, the best at each charge that the defect held. A relaxation stops, often at its first step in the second functional, once it is predicted to gain under 4 meV more in the first or 8 meV in the second, and that gain is counted. One that runs out of steps may have up to 50 meV left. The size correction (after Kumagai and Oba) uses a static permittivity of 27 to 36 by axis.", "Only the nearest neighbours are listed, so longer bonds may be left out.", "The remaining notes are on the crystal's structure and ground state.", "Nd is calculated as trivalent, with its 4f electrons held in the core, so their moment and levels are left out. Its PAW file is pslibrary's, regenerated with an added f projector that was set by agreement with VASP.", "The gap in r²SCAN is usually too narrow, but the 4f levels that are left out, above all Pr's and Tb's, can really lie inside a wide gap, and make the real one narrower still.", "The ground state's values with spin–orbit coupling are our DFT code's without it, plus the changes that VASP finds in r²SCAN, since our DFT code can't add it with our PAW files that hold 4f electrons in the core."], "caution": "Some of these results are doubtful; see the notes after them.", "values": {"stable_charges": null, "transition_levels": null, "formation_energy_with_fermi_level_at_valence_band_top_eV": null, "formation_energy_with_fermi_level_in_mid_gap_eV": null}, "structure": {"cell": {"a": 5.871, "b": 6.015, "c": 10.203, "beta": 124.82}, "sites": [["Sr", "4e", 0.2604, 0.0443, 0.7487], ["Nd", "2a", 0, 0, 0], ["Ta", "2d", 0.5, 0, 0.5], ["O", "4e", 0.1772, 0.0352, 0.2722], ["O", "4e", 0.2735, 0.6863, 0.0469], ["O", "4e", 0.3732, 0.2729, 0.555]], "relaxed_in": "r²SCAN", "starting_structure": "a measured one from the Crystallography Open Database"}, "ground_state": {"method": "r²SCAN", "program": "our DFT code", "energy_above_hull_meV_per_atom": 0, "magnetic_order_without_4f_moments": "none"}, "notes_on_the_results": {"notes": ["The band edges are HSE06's, by our DFT code, 5.3 eV apart. Aligned by the mean electrostatic potential, HSE06's valence-band top lies 0.75 eV below r²SCAN's, and its conduction-band bottom 0.28 eV above r²SCAN's, whose gap is 4.25 eV with the supercell's settings. These values leave out spin–orbit coupling, which narrows the ground state's gap by 0.06 eV. The 4f electrons of Nd are held in the core, so any band edge, level or trapping that they would bring is left out. Unless it is said below, a deep level stays put while those edges move, so its depth changes by that edge's shift.", "The defect's levels aren't settled, since at a charge of −4 a run didn't finish or didn't settle.", "The study goes on without counting those runs of the defect, so none of the numbers below is settled. That leaves no calculated state at a charge of −4, though one there may be stable. It may lie far lower, so any formation energy below may be far too high, and any charge beyond those that were calculated is a guess. As the Fermi level rises through the gap, the defect's charge goes from +1 to 0, then −1, then −2, then −3. (+1/0) lies 0.86 eV above the valence-band top and 4.41 eV below the conduction-band bottom. (0/−1) lies 2.37 eV above the valence-band top and 2.90 eV below the conduction-band bottom. (−1/−2) lies 2.62 eV above the valence-band top and 2.65 eV below the conduction-band bottom. (−2/−3) lies 4.64 eV above the valence-band top and 0.63 eV below the conduction-band bottom.", "At a charge of −3, with four unpaired electrons and 91% of the atoms' spin on one Fe, it has 6 O at 2.09 to 2.20 Å, where Ta had 6 O at 2.00 Å. At a charge of −2, with five unpaired electrons and 85% of the atoms' spin on one Fe, it has 6 O at 2.05 to 2.09 Å, where Ta had 6 O at 2.00 Å. At a charge of −1, with four unpaired electrons and 88% of the atoms' spin on one Fe, it has 6 O at 1.89 to 2.14 Å, where Ta had 6 O at 2.00 Å. At a charge of 0, with three unpaired electrons and 92% of the atoms' spin on one Fe, it has 6 O at 1.88 to 1.93 Å, where Ta had 6 O at 2.00 Å. At a charge of +1, with four unpaired electrons and 68% of the atoms' spin on one Fe, it has 6 O at 1.88 Å, where Ta had 6 O at 2.00 Å.", "Formation energy, not settled: 1.16 eV with the Fermi level in mid-gap (0.58 eV at the valence-band top and −4.74 eV at the conduction-band bottom), under the conditions of growth that favour the defect most, with chemical potentials, counted from the elements at 0 K, of −3.21 eV for Fe and −9.60 eV for Ta, in equilibrium with O₂ gas at 1000 K and 1 bar, solid Nd₂O₃ from the Materials Project and solid Sr₂FeO₄ from the Materials Project. Where the energy is below zero, the defect would form until it had moved the Fermi level.", "At a charge of −1 the defect can capture an electron from the conduction-band bottom, which frees 2.65 eV. Its luminescence isn't settled, since its levels aren't, so these numbers are only for information. The atoms then move, by 2.6 amu^½ Å in mass-weighted distance, and give 1.21 eV to phonons, so the emission peaks at 1.44 eV. Of that relaxation, 0.35 eV is the correction for the cell's size, mostly for the ions' polarisation beyond it. The motion and its forces are only those within the cell. By the forces that set off that motion, the phonons' mean energy is 74 meV, and so the Huang–Rhys factor is 16. That makes the band 0.71 eV wide at half its height in the cold, and 0.75 eV at 300 K. The two states' parabolas cross 0.43 eV up, which is the classical barrier to capture without light. Any error in HSE06's gap passes into these energies.", "At a charge of −4 at least one starting structure didn't settle, or rearranged the whole cell, and is left out. Where Fe has a partly filled d or f shell, its levels are less sure, since r²SCAN misplaces such a shell. The spin isn't settled, since with two unpaired electrons the charge of −1 lies only about 0.13 eV higher than with four."]}, "run_times": {"this_property": ["Our DFT code, r²SCAN single point (20 atoms, 36 k-points): 9 s on 4 vCPUs (Intel Xeon 6975P-C).", "Our DFT code, HSE06 single point with band energies (20 atoms, 24 k-points, bands at 4 k-points): 97 s on 16 vCPUs (AMD EPYC).", "Our DFT code, r²SCAN single point with band energies (20 atoms, 64 k-points, bands at 4 k-points): 29 s on 4 vCPUs (AMD EPYC).", "Our DFT code, r²SCAN DFPT Γ-point phonons, permittivity and Born charges with their ground state (20 atoms, 36 k-points, 144-point k-mesh for the field's response in a reduced basis): 9.6 min on 16 vCPUs (AMD EPYC).", "pydefect, finite-size charge corrections, 29 runs: 2 to 4 s each on 4 vCPUs, summing to 69 s.", "Its runs, timed or not, include those on the perfect crystal, and any on an element, but not those behind its hull of competing phases."]}}